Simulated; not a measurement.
{"material": "HfO2 with Ca on 6.25% of the cation sites and W on 6.25% of the cation sites, stress-free", "series": ["Fluorite oxides with 2 Ca on cation sites and 2 W on cation sites, in a cell of 32 formula units, stress-free: the host changes", "HfO2 with 2 X on cation sites and 2 W on cation sites, in a cell of 32 formula units, stress-free: the element X changes", "HfO2 with n Ca on cation sites and n W on cation sites, in a cell of 32 formula units, stress-free: the number n changes"], "method": "Plane-wave PAW DFT in our DFT code, with static nuclei, in a neutral periodic cell of 32 formula units, Hf28Ca2W2O64. Structures were searched with the learned potential PET-MAD, which also proposed the steps, and relaxed on r²SCAN+rVV10's forces at the k-point (¼, ¼, ¼). Values in r²SCAN, PBEsol and LDA are each relaxed again in that functional, on its own lattice, and HSE06's are single points on the r²SCAN+rVV10 structures. Energies, gaps and charges are taken on four k-points that include Γ, after a search for lower electronic states, which also tries spin in the main method, and in the others if the gap is narrow. A gap is between the last filled and the first empty level there, a defect's included. The smooth cutoff is centred at 570 eV, or 510 eV in HSE06. The cell's edges are free and its angles held, but for the monoclinic phase's own. The polar phase's long axis is a, its polar and spacer layers alternate along b, and its polar axis is c. Space groups are those of the pure oxides. Each phase was tested for a plateau by relaxing its atoms further, towards 0.001 eV/Å, and then its cell if they moved, and any fall of over 0.5 meV per formula unit was kept. The cations are in one fixed quasi-random arrangement. Coordinations are Hoppe's effective ones, with their weighted bond lengths. The search for the tetragonal phase leans against forms in which Hf and Zr lose their eighth bond, and of two searches for a sevenfold phase, one that keeps it whole is preferred to one that half collapses. Two cells' levels are lined up by the mean electrostatic potential at their O atoms. There is no vibrational, surface or interface energy.", "known_errors": ["The checks against measurements give mean differences, for r²SCAN+rVV10 unless another method is named. Our marks were set beforehand. A value's is in brackets, and changes between compositions or stresses have to be within 50% of their size, with 80% going the right way.", "The polar phase's lattice constants, against measured ones of HfO2 with Ce, Y or Zr and of ZrO2: 0.6% off on 16 values (mark 1%). This met our marks.", "The HSE06 gap, against a film of Hf0.5Zr0.5O2: 6% too high on 1 value (mark 10%). This met our marks.", "The tetragonal phase's energy over the monoclinic's at 0 K, against the heats of that change in hot HfO2 and ZrO2: 28% too high on 2 values (mark 30%); the change is 98% off. This missed our marks.", "Whether the dopants with which one lab found a high remanent polarisation (Y, La, Sr, Ba, Nd, Sm and Er) favour polar over monoclinic HfO2, at 6.25%, more than those with a low one (Al, Ga, In, Mg, Co and Ni): 42 of 42 pairs go the right way. This met our marks. The order within either group wasn't tested.", "Which way HfO2's phases move with more Y, Sr, Ba, Mg or Ce, against experiment: 5 of 6 go the right way. This met our marks. The wrong one is Mg's.", "Other dopants weren't checked, nor the effects of vacancies or strain.", "VASP's r²SCAN+rVV10 differs by 6% on 23 energies (of 36 meV per formula unit on average).", "In undoped crystals, on 33 energies (of 47 meV per formula unit on average), the differences from the RPA are 6% for r²SCAN+rVV10, 33% for r²SCAN, 13% for PBEsol, 35% for LDA and 50% for HSE06.", "A doped cell's stress-free phases are searched twice, the second time harder. So a lower form may remain.", "Another quasi-random arrangement of the dopants changed 84 energies between phases by 24% on average, and 28 meV per formula unit at most."], "doubts": ["Some of these results are doubtful; see the notes after them."], "energy_over_the_polar_phase_meV_per_formula_unit": {"monoclinic (P2₁/c)": {"r²SCAN+rVV10": -32.3, "r²SCAN": -48.4, "PBEsol": -49.0, "LDA": -38.3, "HSE06": -55.8, "methods_agree_on_the_sign": "yes"}, "antipolar orthorhombic (Pbca)": {"r²SCAN+rVV10": -17.6, "r²SCAN": -13.3, "PBEsol": -14.6, "LDA": -16.9, "HSE06": -10.2, "methods_agree_on_the_sign": "yes"}, "tetragonal (P4₂/nmc)": {"r²SCAN+rVV10": 23.5, "r²SCAN": 17.4, "PBEsol": 23.7, "LDA": 19.9, "HSE06": 10.7, "methods_agree_on_the_sign": "yes"}, "non-polar orthorhombic (Pbcn)": {"r²SCAN+rVV10": 48.8, "r²SCAN": 4.3, "PBEsol": 44.8, "HSE06": -20.1, "methods_agree_on_the_sign": "no among these, but there is no value in LDA"}}, "lowest_of_these": {"r²SCAN+rVV10": "monoclinic", "r²SCAN": "monoclinic", "PBEsol": "monoclinic", "LDA": "monoclinic", "HSE06": "monoclinic"}, "r²SCAN+rVV10_over_the_polar_phase_in_two_other_quasi_random_arrangements_searched_once_meV_per_formula_unit": [{"monoclinic": -46.1, "antipolar": -19.1, "tetragonal": -3.0}, {"monoclinic": -28.6, "antipolar": -19.8, "Pbcn": 32.0}], "changes": {"from": "HfO2, stress-free", "the monoclinic (P2₁/c) phase's energy over the polar phase's, in meV per formula unit": {"r²SCAN+rVV10": 11.9, "r²SCAN": 13.3, "PBEsol": 11.8, "LDA": 11.3, "HSE06": 13.5, "methods_agree_on_the_sign": "yes"}, "the antipolar orthorhombic (Pbca) phase's energy over the polar phase's, in meV per formula unit": {"r²SCAN+rVV10": 2.2, "r²SCAN": 2.7, "PBEsol": 2.1, "LDA": 1.7, "HSE06": 3.2, "methods_agree_on_the_sign": "too close to tell"}, "the tetragonal (P4₂/nmc) phase's energy over the polar phase's, in meV per formula unit": {"r²SCAN+rVV10": -57.8, "r²SCAN": -65.3, "PBEsol": -51.6, "LDA": -48.4, "HSE06": -66.5, "methods_agree_on_the_sign": "yes"}, "the non-polar orthorhombic (Pbcn) phase's energy over the polar phase's, in meV per formula unit": {"r²SCAN+rVV10": -17.1, "r²SCAN": -16.1, "PBEsol": -17.8, "HSE06": -16.0, "methods_agree_on_the_sign": "yes among these, but there is no value in LDA"}, "the polar phase's gap, in eV": {"r²SCAN+rVV10": -2.1, "r²SCAN": -2.06, "PBEsol": -1.85, "LDA": -1.87, "HSE06": -2.2, "methods_agree_on_the_sign": "yes"}, "the polar phase's last filled and first empty levels, in eV": {"HSE06": [0.13, -2.08]}}, "phases": {"polar orthorhombic (Pca2₁)": {"search": "PET-MAD relaxed 51 starts, of which 51 kept this phase, and r²SCAN+rVV10 refined 2.", "r²SCAN+rVV10": {"a_b_c_A": [5.235, 5.027, 5.056], "volume_per_cation_site_A3": 33.26, "by_element": {"Ca": {"coordination": 6.7, "bond_A": 2.29, "bader_charge_e": 1.58}, "Hf": {"coordination": 6.7, "bond_A": 2.128, "bader_charge_e": 2.73}, "W": {"coordination": 6.3, "bond_A": 1.971, "bader_charge_e": 3.14}, "O": {"coordination": 3.3, "bond_A": 2.115, "bader_charge_e": -1.34}}, "mean_anion_shifts_from_fluorite_A": {"tetragonal_along_a": 0.351, "polar_along_c": 0.282, "antipolar_along_c": 0.28}, "rms_shift_from_the_pure_phase_A": 0.1}, "r²SCAN": {"a_b_c_A": [5.253, 5.041, 5.072]}, "PBEsol": {"a_b_c_A": [5.232, 5.027, 5.055]}, "LDA": {"a_b_c_A": [5.183, 4.986, 5.009]}, "gap_eV": {"r²SCAN+rVV10": 2.88, "r²SCAN": 2.92, "PBEsol": 2.53, "LDA": 2.5, "HSE06": 3.94}}, "monoclinic (P2₁/c)": {"search": "PET-MAD relaxed 51 starts, of which 51 kept this phase, and r²SCAN+rVV10 refined 2.", "r²SCAN+rVV10": {"a_b_c_A": [5.256, 5.097, 5.193], "angles_deg": [90.0, 90.0, 99.2], "volume_per_cation_site_A3": 34.33, "by_element": {"Ca": {"coordination": 6.7, "bond_A": 2.277, "bader_charge_e": 1.57}, "Hf": {"coordination": 6.6, "bond_A": 2.123, "bader_charge_e": 2.72}, "W": {"coordination": 6.3, "bond_A": 1.972, "bader_charge_e": 3.14}, "O": {"coordination": 3.3, "bond_A": 2.115, "bader_charge_e": -1.34}}}, "r²SCAN": {"a_b_c_A": [5.297, 5.122, 5.188], "angles_deg": [90.0, 90.0, 99.4]}, "PBEsol": {"a_b_c_A": [5.269, 5.105, 5.184], "angles_deg": [90.0, 90.0, 99.5]}, "LDA": {"a_b_c_A": [5.208, 5.055, 5.149], "angles_deg": [90.0, 90.0, 99.5]}, "gap_eV": {"r²SCAN+rVV10": 2.81, "r²SCAN": 2.79, "PBEsol": 2.44, "LDA": 2.44, "HSE06": 3.84}, "last_filled_and_first_empty_levels'_shifts_from_the_polar_phase_eV": {"HSE06": [0.01, -0.09]}}, "antipolar orthorhombic (Pbca)": {"search": "PET-MAD relaxed 51 starts, of which 51 kept this phase, and r²SCAN+rVV10 refined 2.", "r²SCAN+rVV10": {"a_b_c_A": [5.219, 5.0, 5.059], "volume_per_cation_site_A3": 33.0, "by_element": {"Ca": {"coordination": 6.8, "bond_A": 2.295, "bader_charge_e": 1.58}, "Hf": {"coordination": 6.7, "bond_A": 2.13, "bader_charge_e": 2.73}, "W": {"coordination": 6.6, "bond_A": 1.983, "bader_charge_e": 3.15}, "O": {"coordination": 3.3, "bond_A": 2.118, "bader_charge_e": -1.34}}}, "r²SCAN": {"a_b_c_A": [5.229, 5.016, 5.075]}, "PBEsol": {"a_b_c_A": [5.217, 5.0, 5.058]}, "LDA": {"a_b_c_A": [5.175, 4.957, 5.012]}, "gap_eV": {"r²SCAN+rVV10": 2.82, "r²SCAN": 2.82, "PBEsol": 2.47, "LDA": 2.46, "HSE06": 3.88}, "last_filled_and_first_empty_levels'_shifts_from_the_polar_phase_eV": {"HSE06": [-0.04, -0.1]}}, "tetragonal (P4₂/nmc)": {"search": "PET-MAD relaxed 51 starts, of which 51 kept this phase, and r²SCAN+rVV10 refined 3.", "r²SCAN+rVV10": {"a_b_c_A": [5.23, 5.068, 5.07], "volume_per_cation_site_A3": 33.59, "by_element": {"Ca": {"coordination": 7.4, "bond_A": 2.35, "bader_charge_e": 1.59}, "Hf": {"coordination": 6.4, "bond_A": 2.126, "bader_charge_e": 2.74}, "W": {"coordination": 5.1, "bond_A": 1.875, "bader_charge_e": 3.14}, "O": {"coordination": 3.1, "bond_A": 2.103, "bader_charge_e": -1.34}}, "rms_shift_from_the_pure_phase_A": 0.27, "share_of_Hf_and_Zr_with_eight_bonds_of_those_that_vacancies_allow": 0.57}, "r²SCAN": {"a_b_c_A": [5.289, 5.076, 5.087]}, "PBEsol": {"a_b_c_A": [5.225, 5.066, 5.07]}, "LDA": {"a_b_c_A": [5.096, 5.055, 5.029]}, "gap_eV": {"r²SCAN+rVV10": 3.21, "r²SCAN": 3.34, "PBEsol": 2.84, "LDA": 2.61, "HSE06": 4.29}, "last_filled_and_first_empty_levels'_shifts_from_the_polar_phase_eV": {"HSE06": [-0.08, 0.26]}}, "non-polar orthorhombic (Pbcn)": {"search": "PET-MAD relaxed 51 starts, of which 51 kept this phase, and r²SCAN+rVV10 refined 2.", "r²SCAN+rVV10": {"a_b_c_A": [5.718, 4.91, 5.208], "volume_per_cation_site_A3": 36.55, "by_element": {"Ca": {"coordination": 5.9, "bond_A": 2.266, "bader_charge_e": 1.59}, "Hf": {"coordination": 5.7, "bond_A": 2.076, "bader_charge_e": 2.73}, "W": {"coordination": 5.5, "bond_A": 1.908, "bader_charge_e": 3.17}, "O": {"coordination": 2.7, "bond_A": 2.061, "bader_charge_e": -1.34}}}, "r²SCAN": {"a_b_c_A": [5.759, 4.909, 5.233]}, "PBEsol": {"a_b_c_A": [5.726, 4.91, 5.208]}, "gap_eV": {"r²SCAN+rVV10": 3.27, "r²SCAN": 3.26, "PBEsol": 2.91, "HSE06": 4.34}, "last_filled_and_first_empty_levels'_shifts_from_the_polar_phase_eV": {"HSE06": [-0.26, 0.14]}}}, "r²SCAN+rVV10_structure_of_the_polar_phase": {"cell_A": [[10.47, 0.0, 0.0], [0.0, 10.055, 0.0], [0.0, 0.0, 10.111]], "fractional_positions": {"Ca": "0.0132 0.0082 0.0023; 0.5148 0.5024 0.4999", "Hf": "0.0182 0.0092 0.4994; 0.9839 0.2408 0.2506; 0.9858 0.2390 0.7496; 0.0127 0.5091 0.0001; 0.0140 0.5087 0.5005; 0.9819 0.7449 0.2545; 0.9797 0.7423 0.7513; 0.2333 0.0106 0.2458; 0.2321 0.0097 0.7508; 0.2623 0.2378 0.9935; 0.2692 0.2377 0.4970; 0.2319 0.5059 0.7533; 0.2687 0.7454 0.9962; 0.2638 0.7442 0.5027; 0.5165 0.0102 0.0015; 0.5148 0.0073 0.4952; 0.4885 0.2410 0.2540; 0.4840 0.2395 0.7503; 0.5165 0.5058 0.9995; 0.4872 0.7412 0.2500; 0.7362 0.0118 0.2491; 0.7388 0.0106 0.7549; 0.7682 0.2436 0.0027; 0.7679 0.2411 0.5017; 0.7330 0.5111 0.2511; 0.7321 0.5057 0.7492; 0.7694 0.7445 0.9998; 0.7638 0.7411 0.4987", "W": "0.2324 0.5119 0.2491; 0.4849 0.7376 0.7459", "O": "0.1371 0.1591 0.1314; 0.1208 0.1448 0.3752; 0.1320 0.1427 0.6224; 0.1296 0.1556 0.8667; 0.0716 0.4230 0.1929; 0.1903 0.4161 0.4166; 0.0686 0.4092 0.6784; 0.1852 0.4151 0.9347; 0.1460 0.6396 0.1320; 0.1155 0.6427 0.3742; 0.1365 0.6405 0.6250; 0.1144 0.6441 0.8782; 0.0748 0.9052 0.1968; 0.1881 0.9109 0.4346; 0.0709 0.9049 0.6765; 0.1938 0.9060 0.9221; 0.3824 0.1185 0.1245; 0.3697 0.0921 0.3732; 0.3825 0.1026 0.6237; 0.3705 0.1003 0.8754; 0.3103 0.3623 0.1877; 0.4294 0.3214 0.4251; 0.3180 0.3431 0.6753; 0.4297 0.3397 0.9311; 0.3797 0.5994 0.1286; 0.3485 0.6085 0.3649; 0.3880 0.6185 0.6367; 0.3701 0.6094 0.8728; 0.3261 0.8471 0.1675; 0.4357 0.8321 0.4327; 0.3252 0.8366 0.6872; 0.4433 0.8333 0.9169; 0.6327 0.1450 0.1244; 0.6180 0.1422 0.3738; 0.6329 0.1345 0.6257; 0.6142 0.1458 0.8770; 0.5650 0.4089 0.1785; 0.6936 0.4010 0.4185; 0.5725 0.4039 0.6965; 0.6854 0.4162 0.9359; 0.6301 0.6443 0.1197; 0.6256 0.6545 0.3689; 0.6276 0.6577 0.6352; 0.6075 0.6500 0.8689; 0.5672 0.9115 0.1823; 0.6840 0.9133 0.4355; 0.5582 0.8951 0.6892; 0.6840 0.9145 0.9344; 0.8747 0.1145 0.1328; 0.8700 0.1057 0.3770; 0.8862 0.1021 0.6261; 0.8597 0.1175 0.8697; 0.8268 0.3516 0.1752; 0.9417 0.3357 0.4346; 0.8192 0.3403 0.6783; 0.9391 0.3398 0.9315; 0.8878 0.6123 0.1246; 0.8687 0.6025 0.3759; 0.8800 0.6048 0.6239; 0.8632 0.5978 0.8758; 0.8175 0.8425 0.1795; 0.9323 0.8381 0.4328; 0.8134 0.8417 0.6791; 0.9262 0.8302 0.9202"}}, "notes_on_the_results": {"doubts": ["The cell that is listed as tetragonal is so only on average. It has distorted with the cell's own period, and only 57% of the Hf and Zr that could have eight bonds keep them. An undistorted tetragonal phase would lie higher.", "In LDA, the Pbcn phase relaxed to a structure nearer to the polar phase. It ended 0.10 Å rms from the pure polar phase, with 0 atoms over 0.7 Å from its sites, and 4% of the way to another variant of it."]}, "run_times": ["one phase's search with PET-MAD, and its r²SCAN+rVV10 relaxations in our DFT code, 20 runs (96 atoms): 149 to 797 s each on 8 vCPUs (AMD EPYC, AMD EPYC 9755, Intel Xeon).", "tighter r²SCAN+rVV10 relaxations of the phases in our DFT code, 13 runs (96 atoms): 54 to 130 s each on 8 vCPUs (AMD EPYC 9755).", "r²SCAN+rVV10 single points in our DFT code, with a search for lower electronic states and Bader charges (96 atoms): 2,205 s on 8 vCPUs (AMD EPYC 9755).", "the phases, bands and saddle relaxed again in r²SCAN, in our DFT code, with steps from PET-MAD (96 atoms): 2,901 s on 8 vCPUs (AMD EPYC 9755).", "tighter r²SCAN relaxations of the phases in our DFT code (96 atoms): 417 s on 8 vCPUs (AMD EPYC 9755).", "r²SCAN single points in our DFT code, with a search for lower electronic states (96 atoms): 1,255 s on 8 vCPUs (AMD EPYC 9755).", "the phases, bands and saddle relaxed again in PBEsol, in our DFT code, with steps from PET-MAD (96 atoms): 1,703 s on 8 vCPUs (AMD EPYC 9755).", "tighter PBEsol relaxations of the phases in our DFT code (96 atoms): 265 s on 8 vCPUs (AMD EPYC 9755).", "PBEsol single points in our DFT code, with a search for lower electronic states (96 atoms): 251 s on 8 vCPUs (AMD EPYC 9755).", "the phases, bands and saddle relaxed again in LDA, in our DFT code, with steps from PET-MAD (96 atoms): 2,593 s on 8 vCPUs (AMD EPYC 9755).", "tighter LDA relaxations of the phases in our DFT code (96 atoms): 189 s on 8 vCPUs (AMD EPYC 9755).", "LDA single points in our DFT code, with a search for lower electronic states (96 atoms): 215 s on 8 vCPUs (AMD EPYC 9755).", "HSE06 single points in our DFT code, with a search for lower electronic states, 2 runs (96 atoms): 80 to 107 s each on one H100.", "r²SCAN+rVV10 single points in our DFT code, with a search for lower electronic states, 3 runs (96 atoms): 252 to 313 s each on 8 vCPUs (AMD EPYC 9755)."]}